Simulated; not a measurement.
{"formula": "Hg2GeSiP4", "space_group": "I-4", "property": "Seebeck coefficient against doping and temperature", "of": {"carriers": "holes"}, "method": {"name": "Boltzmann equation at a constant relaxation time, on HSE06's bands with spin–orbit coupling, as our own script fitted them to its levels and r²SCAN's", "program": "The DFT code and BoltzTraP2 26.3.1", "known_error": "In our tests on 16 doped crystals with gaps under 1 eV in r²SCAN, it missed 66 measured coefficients by 20 μV/K in the median, and nine in ten by under 70."}, "notes": ["BoltzTraP2 interpolated the bands from 388 k-points that symmetry leaves distinct, and misses further points near the edges by about 2 meV.", "Each mass is that of one parabolic band with as many holes and the same conductivity or Seebeck coefficient.", "The values without an axis are for grains of all orientations side by side.", "While one sign of carrier conducts, the coefficient depends on how the relaxation time changes with energy, and not on its length. The second set of values has scattering in proportion to the density of states, which in doped crystals missed measurements by more, nearly always falling short, and sometimes had the wrong sign.", "Doping only moves the Fermi level in the static crystal's bands, which is crude at 10²¹ per cm³. Phonon drag and polarons are left out, and whether the crystal can be so doped or so heated isn't calculated."], "caution": "The crystal's structure or ground state is in some doubt; see the notes after the results.", "structure": {"cell": {"a": 5.691, "c": 10.748}, "sites": [["Hg", "2a", 0, 0, 0], ["Hg", "2c", 0, 0.5, 0.25], ["Ge", "2b", 0, 0, 0.5], ["Si", "2d", 0, 0.5, 0.75], ["P", "8g", 0.2124, 0.2562, 0.628]], "relaxed_in": "r²SCAN", "starting_structure": "a calculated one from the Open Quantum Materials Database"}, "values": {"net_doping_per_cm3": [1e+18, 1e+19, 1e+20, 1e+21], "seebeck_coefficient_microvolt_per_K": {"300 K": [397, 228, 125, 53], "600 K": [577, 384, 218, 99], "900 K": [670, 473, 286, 134]}, "seebeck_coefficient_with_scattering_by_density_of_states_microvolt_per_K": {"300 K": [282, 108, 39, 3], "600 K": [424, 233, 90, 19], "900 K": [518, 323, 150, 41]}, "seebeck_coefficient_by_axis_microvolt_per_K": {"a": {"300 K": [434, 258, 130, 54], "600 K": [593, 398, 223, 101], "900 K": [677, 480, 291, 136]}, "c": {"300 K": [364, 194, 116, 52], "600 K": [553, 362, 210, 96], "900 K": [657, 461, 279, 131]}}, "conductivity_over_relaxation_time_1e18_per_ohm_m_s": {"300 K": [0.075, 0.68, 5.7, 43], "600 K": [0.057, 0.56, 5.2, 41], "900 K": [0.048, 0.47, 4.5, 37]}, "conductivity_over_relaxation_time_by_axis_1e18_per_ohm_m_s": {"a": {"300 K": [0.054, 0.54, 5.5, 41], "600 K": [0.051, 0.51, 5.0, 39], "900 K": [0.045, 0.45, 4.4, 36]}, "c": {"300 K": [0.12, 0.97, 6.2, 47], "600 K": [0.069, 0.67, 5.7, 43], "900 K": [0.053, 0.53, 4.9, 39]}}, "undoped_seebeck_coefficient_microvolt_per_K": {"900 K": -428}, "undoped_seebeck_coefficient_with_scattering_by_density_of_states_microvolt_per_K": {"900 K": -746}, "undoped_seebeck_coefficient_by_axis_microvolt_per_K": {"a": {"900 K": -464}, "c": {"900 K": -356}}, "undoped_conductivity_over_relaxation_time_1e18_per_ohm_m_s": {"900 K": 0.00071}, "undoped_conductivity_over_relaxation_time_by_axis_1e18_per_ohm_m_s": {"a": {"900 K": 0.00071}, "c": {"900 K": 0.0007}}, "undoped_carriers_of_each_sign_per_cm3": {"900 K": 3900000000000000.0}, "fermi_level_below_the_valence_band_top_eV": {"300 K": [-0.05, 0.02, 0.12, 0.31], "600 K": [-0.18, -0.06, 0.08, 0.29], "900 K": [-0.35, -0.17, 0.01, 0.26]}, "conductivity_mass_in_electron_masses": {"300 K": [0.38, 0.41, 0.49, 0.65], "600 K": [0.49, 0.5, 0.54, 0.69], "900 K": [0.59, 0.59, 0.62, 0.76]}, "seebeck_mass_in_electron_masses": {"300 K": [0.47, 0.56, 1.0, 1.8], "600 K": [0.95, 0.99, 1.2, 1.8], "900 K": [1.3, 1.3, 1.4, 1.7]}, "highest_power_factor_over_relaxation_time_1e10_W_per_m_K2_s": {"300 K": 12, "600 K": 40, "900 K": 67}, "doping_at_that_power_factor_per_cm3": {"300 K": 1e+21, "600 K": 1e+21, "900 K": 9e+20}, "seebeck_coefficient_at_that_power_factor_microvolt_per_K": {"300 K": 53, "600 K": 99, "900 K": 139}, "with_a_coefficient_of_at_least_100_microvolt_per_K": {"highest_power_factor_over_relaxation_time_1e10_W_per_m_K2_s": {"300 K": 10, "600 K": 40}, "doping_at_that_power_factor_per_cm3": {"300 K": 2e+20, "600 K": 1e+21}, "seebeck_coefficient_at_that_power_factor_microvolt_per_K": {"300 K": 100, "600 K": 100}}, "gap_of_these_bands_eV": 1.43}, "ground_state": {"method": "r²SCAN", "program": "dft", "energy_above_hull_meV_per_atom": 4, "magnetic_order": "none"}, "notes_on_the_results": {"notes": ["The bands are r²SCAN's, corrected by a fit to HSE06's own levels at 51 k-points. Near the edges the fit misses a point that is left out of it by about 5 meV, on average.", "The bands have a gap of 1.43 eV, against a gap of 0.99 eV in r²SCAN with spin–orbit coupling.", "Within 0.3 eV of their top, the valence bands have maxima at Γ (one valley) and at Γ (one valley, 0.21 eV lower).", "The undoped values hang on the gap, and the coefficient above all on the assumption that electrons and holes have the same relaxation time. At 900 K they hold only for a perfect crystal, since a real one's defects can outnumber so few carriers. At 300 and 600 K the gap is too wide for the sums to give them.", "The highest power factor is sought among the dopings of 10¹⁷ to 10²¹ per cm³ that give the coefficient the carriers' own sign, and leave the Fermi level within 0.5 eV of the gap. At 300 and 600 K it is still rising at one of those limits. At 300 and 600 K its coefficient is under 100 μV/K in size, so the carriers' own conduction of heat would leave a poor thermoelectric.", "The remaining notes are on the crystal's structure and ground state.", "Without spin–orbit coupling, a narrow gap in r²SCAN of a compound of Sb, Te, Hg or Tl can be too wide as well as too narrow."]}, "run_times": {"this_property": ["r²SCAN+SOC single point with band energies, 8 runs (8 atoms, 5×5×5 k-mesh): from 8 s (bands at 6 k-points) to 33 s (bands at 144 k-points) on 16 vCPUs (AMD EPYC), summing to 2.2 min.", "Gaussian-process model of a hybrid's correction to the bands, 3 runs: 2 s each on 4 vCPUs (AMD EPYC), summing to 6 s.", "HSE06+SOC single point with band energies, 2 runs (8 atoms, 3×3×3 k-mesh, light settings): 1.7 min (bands at 25 k-points) and 1.7 min (bands at 20 k-points) on 16 vCPUs (AMD EPYC).", "BoltzTraP2, band interpolation and Boltzmann transport (8 atoms, 12 bands, 388 irreducible k-points): 19 s on 4 vCPUs (AMD EPYC).", "BoltzTraP2, band interpolation and search for valleys (8 atoms, 12 bands, 388 irreducible k-points): 17 s on 4 vCPUs (AMD EPYC).", "Together these used 93 vCPU-minutes."]}}